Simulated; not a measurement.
{"series": "Ions by the loss of py from B(py)X3, in the gas", "what_changes": "the ligand X", "about": "These values are gathered from the members' own records, and the series may have further members that aren't given here. A pair of members is compared in the methods that have both. The methods disagree on it if two put it in opposite orders, each by more than any stated margin, and it's otherwise too close to tell if one is within that margin. Signs are counted likewise. A percentage is null where the mean size is within the margin. Agreement between methods doesn't show that they're right.", "quantities": [{"quantity": "the threshold at 0 K of dissociative ionisation, in eV", "methods_and_checks": ["A threshold is the least energy that an electron has to bring for the parts at rest, with no barrier or resonance calculated, and a negative one means that the step gives out energy. Single points in PySCF, in a triple-zeta basis with diffuse functions (quadruple zeta for CCSD(T)), on ωB97X-D3(BJ) structures, with a shared spin–orbit shift and, unless the value is vertical, zero-point energy. A member may never have been made. Each ion has the lowest form that any start reached. Other isomers weren't searched for, and may lie lower. The check that follows covers only the members that are marked as within it. On 16 measured thresholds of dissociative ionisation (of halomethanes, three hydrides and three carbonyls), ωB97M-V is off by a mean of 0.25 eV (2.1%), which passes the limit of 3% that was set beforehand, as do its trends."], "members": [{"member": "e⁻ + BH3(py) → BH3⁺ + pyridine + 2 e⁻ (X = H)", "ωB97M-V": 13.21, "PBE0-D3(BJ)": 13.24, "r²SCAN-D4": 13.19, "B2GP-PLYP-D3(BJ)": 13.16, "CCSD(T)": 13.34}, {"member": "e⁻ + BF3(py) → BF3⁺ + pyridine + 2 e⁻ (X = F)", "note": "ωB97M-V is 0.42 eV from CCSD(T) for this value, so the main value is unsure.", "ωB97M-V": 16.22, "PBE0-D3(BJ)": 16.09, "r²SCAN-D4": 15.85, "B2GP-PLYP-D3(BJ)": 16.44, "CCSD(T)": 16.63}, {"member": "e⁻ + BCl3(py) → BCl3⁺ + pyridine + 2 e⁻ (X = Cl)", "ωB97M-V": 12.54, "PBE0-D3(BJ)": 12.4, "r²SCAN-D4": 12.24, "B2GP-PLYP-D3(BJ)": 12.55, "CCSD(T)": 12.72}, {"member": "e⁻ + BBr3(py) → BBr3⁺ + pyridine + 2 e⁻ (X = Br)", "ωB97M-V": 11.62, "PBE0-D3(BJ)": 11.48, "r²SCAN-D4": 11.34, "B2GP-PLYP-D3(BJ)": 11.6, "CCSD(T)": 11.76}], "agreement": {"margin": 0.05, "all methods": {"on_each_member's_sign": {"agree": 4, "disagree": 0}, "on_each_pair's_order": {"agree": 6, "disagree": 0}}, "PBE0-D3(BJ) against ωB97M-V": {"on_each_member's_sign": {"agree": 4, "disagree": 0}, "on_each_pair's_order": {"agree": 6, "disagree": 0}, "mean_difference": -0.095, "mean_absolute_difference_as_percent_of_the_mean_size": 0.8, "mean_absolute_difference_in_changes_between_members_as_percent_of_their_mean_size": 3.6}, "r²SCAN-D4 against ωB97M-V": {"on_each_member's_sign": {"agree": 4, "disagree": 0}, "on_each_pair's_order": {"agree": 6, "disagree": 0}, "mean_difference": -0.242, "mean_absolute_difference_as_percent_of_the_mean_size": 1.8, "mean_absolute_difference_in_changes_between_members_as_percent_of_their_mean_size": 7.4}, "B2GP-PLYP-D3(BJ) against ωB97M-V": {"on_each_member's_sign": {"agree": 4, "disagree": 0}, "on_each_pair's_order": {"agree": 6, "disagree": 0}, "mean_difference": 0.04, "mean_absolute_difference_as_percent_of_the_mean_size": 0.6, "mean_absolute_difference_in_changes_between_members_as_percent_of_their_mean_size": 5.8}, "CCSD(T) against ωB97M-V": {"on_each_member's_sign": {"agree": 4, "disagree": 0}, "on_each_pair's_order": {"agree": 6, "disagree": 0}, "mean_difference": 0.215, "mean_absolute_difference_as_percent_of_the_mean_size": 1.6, "mean_absolute_difference_in_changes_between_members_as_percent_of_their_mean_size": 6.1}}}, {"quantity": "the threshold at 0 K of dissociative attachment, with the electron on what remains, in eV", "methods_and_checks": ["A threshold is the least energy that an electron has to bring for the parts at rest, with no barrier or resonance calculated, and a negative one means that the step gives out energy. Single points in PySCF, in a triple-zeta basis with diffuse functions (quadruple zeta for CCSD(T)), on ωB97X-D3(BJ) structures, with a shared spin–orbit shift and, unless the value is vertical, zero-point energy. A member may never have been made. Each ion has the lowest form that any start reached. Other isomers weren't searched for, and may lie lower. Thresholds of attachment aren't checked against measurements."], "members": [{"member": "e⁻ + BF3(py) → BF3⁻ + pyridine (X = F)", "ωB97M-V": 1.58, "PBE0-D3(BJ)": 1.46, "r²SCAN-D4": 1.43, "B2GP-PLYP-D3(BJ)": 1.58, "CCSD(T)": 1.65}, {"member": "e⁻ + BCl3(py) → BCl3⁻ + pyridine (X = Cl)", "ωB97M-V": 0.72, "PBE0-D3(BJ)": 0.58, "r²SCAN-D4": 0.45, "B2GP-PLYP-D3(BJ)": 0.68, "CCSD(T)": 0.68}, {"member": "e⁻ + BBr3(py) → BBr3⁻ + pyridine (X = Br)", "ωB97M-V": 0.45, "PBE0-D3(BJ)": 0.32, "r²SCAN-D4": 0.16, "B2GP-PLYP-D3(BJ)": 0.42, "CCSD(T)": 0.39}], "agreement": {"margin": 0.05, "all methods": {"on_each_member's_sign": {"agree": 3, "disagree": 0}, "on_each_pair's_order": {"agree": 3, "disagree": 0}}, "PBE0-D3(BJ) against ωB97M-V": {"on_each_member's_sign": {"agree": 3, "disagree": 0}, "on_each_pair's_order": {"agree": 3, "disagree": 0}, "mean_difference": -0.13, "mean_absolute_difference_as_percent_of_the_mean_size": 14.2, "mean_absolute_difference_in_changes_between_members_as_percent_of_their_mean_size": 1.8}, "r²SCAN-D4 against ωB97M-V": {"on_each_member's_sign": {"agree": 3, "disagree": 0}, "on_each_pair's_order": {"agree": 3, "disagree": 0}, "mean_difference": -0.237, "mean_absolute_difference_as_percent_of_the_mean_size": 25.8, "mean_absolute_difference_in_changes_between_members_as_percent_of_their_mean_size": 12.4}, "B2GP-PLYP-D3(BJ) against ωB97M-V": {"on_each_member's_sign": {"agree": 3, "disagree": 0}, "on_each_pair's_order": {"agree": 3, "disagree": 0}, "mean_difference": -0.0233, "mean_absolute_difference_as_percent_of_the_mean_size": 2.5, "mean_absolute_difference_in_changes_between_members_as_percent_of_their_mean_size": 3.5}, "CCSD(T) against ωB97M-V": {"on_each_member's_sign": {"agree": 3, "disagree": 0}, "on_each_pair's_order": {"agree": 3, "disagree": 0}, "mean_difference": -0.01, "mean_absolute_difference_as_percent_of_the_mean_size": 6.2, "mean_absolute_difference_in_changes_between_members_as_percent_of_their_mean_size": 11.5}}}]}